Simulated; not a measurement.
{"formula": "RbNa2ZrF8", "space_group": "P2/m", "property": "band gap", "method": {"name": "HSE06, without phonons or spin–orbit coupling", "program": "dft", "known_error": "We have no test on such magnets, and in our tests on 44 magnetic insulators of 3d metals HSE06 missed the measured gap by 0.7 eV on average."}, "notes": ["Whether the gap is direct is judged in the zone of the magnetic cell, which is twice as large as the crystal's primitive cell and folds its bands.", "The remaining notes are on the crystal's structure and ground state.", "r²SCAN can choose the wrong magnetic order, or give one to a crystal that really has none."], "values": {"band_gap_eV": 4.53, "gap_type": "indirect, but nearly direct", "least_direct_gap_eV": 4.55, "sizes_of_the_largest_moments_within_atomic_spheres_μB": {"F": 0.48}}, "structure": {"cell": {"a": 5.011, "b": 7.798, "c": 5.082, "beta": 90.29}, "sites": [["Rb", "1a", 0, 0, 0], ["Na", "2l", 0.5, 0.2787, 0.5], ["Zr", "1b", 0, 0.5, 0], ["F", "2m", 0.3088, 0, 0.4636], ["F", "2n", 0.2543, 0.5, 0.3104], ["F", "4o", 0.218, 0.3114, 0.8358]], "relaxed_in": "r²SCAN", "starting_structure": "a calculated one from the Alexandria database"}, "ground_state": {"method": "r²SCAN", "program": "dft", "energy_above_hull_meV_per_atom": 40, "band_gap_eV": 2.55, "magnetic_order": "antiferromagnetic"}, "notes_on_the_results": {"notes": ["The remaining notes are on the crystal's structure and ground state.", "The crystal's relaxation began in space group P-1 with 12 atoms in the primitive cell, and ended within 0.03 Å of the higher symmetry of space group P2/m."]}, "run_times": {"this_property": ["HSE06 single point with band energies (24 atoms, 16 k-points, bands at 1 k-point, spin-polarised): 50 s on 16 vCPUs (Intel Xeon)."]}}